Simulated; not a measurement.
{"material": "amorphous SiO₂/largely crystalline HfO₂ with an oxide layer of 50% Eu and 50% Lu, at 10.9×10¹⁴ cations/cm²", "family": "thinner and thicker dipole layers between amorphous silica and largely crystalline hafnia", "design": {"dopant": "Eu", "codopant": "Lu", "share": 50, "cations": 12}, "added_cations_1e14_per_cm2": {"Eu": 5.44, "Lu": 5.44}, "method": "Learned potentials made this structure. NEP89 quenched the two films, and PET-MAD relaxed them, and then, with every mass set to 25 u, melted the middle of the stack at 5000 K, held it at 3200 K for 4.5 ps, cooled it to 1400 K in 9 ps and then to 100 K, and relaxed it. r²SCAN in VASP at 420 eV (PAW, Γ point, dipole correction) then relaxed it for up to 12 steps, towards 0.12 eV/Å. Atoms tagged 0 stayed where the potentials put them, and those tagged 2 moved as one body. A threshold shift is the vacuum step of a blank, which is the same stack with a layer of HfO₂, less this stack's. The learned potential is poor for open 4f shells, so it melted Y in place of Eu, and only the DFT relaxation tells the two apart. There Eu is trivalent, with its 4f electrons held in the core, so their levels are left out of the gap. Our DFT code has no PAW file of Eu, Gd or Yb with 4f in the core, so VASP calculated these cells. The undoped ones are our DFT code's. The blank's layer has as many cations as this one. What HSE06 adds to the blank is taken from a blank with eight. No cell was tested for whether bonds still join the silica to the hafnia.", "check_against_measurements": "At this dose the method failed its check. With La, Al and Y, mean shifts from the blank were 0.37 V off, where predicting no shift gives 0.29, though the three came out in the measured order. From the stack with no layer, which wasn't the check's zero, they were 0.20 V off. The measured values were interpolated or scaled from other doses, and the other elements and quantities are unchecked at this one. No measured shift was compared for Eu. No measured shift was compared for Lu.", "limits": "There is no silicon channel, gate metal or fixed charge, and the layer was put at the interface by hand. The potentials have no explicit long-range electrostatics. PET-MAD's energies favour large dipoles more than r²SCAN's do, so it probably exaggerates differences between layers. The slab's free faces can set its gap. The melt's height is fixed by an assumed volume for each oxide, which the added thickness mostly repeats.", "note": "This is one small glass. Its step scatters from glass to glass by 0.6 to 1.2 V, depending on the layer, so only the mean of many is a prediction. A state's shares are of its weight inside VASP's PAW spheres, and another division would give other shares.", "zero_of_the_shifts": "The blank only adds HfO₂ to HfO₂, which should shift nothing, yet its vacuum step lies 0.41 ± 0.05 V from that of the stack with no layer, for an unknown cause. So the zero of these shifts is unsure by about that much, and those from the blank were mostly more negative than the measured ones.", "threshold_shift_of_all_cells_V": {"mean": -0.545, "standard_error": 0.083, "cells": 128, "mean_from_the_stack_with_no_layer": -0.135}, "r2SCAN": {"vacuum_step_hafnia_less_silica_eV": -0.045, "slab_gap_eV": 4.026, "highest_filled_state_shares": {"O": 0.93, "Si": 0.0, "Hf": 0.07, "Eu": 0.0, "Lu": 0.0}, "lowest_empty_state_shares": {"O": 0.35, "Si": 0.11, "Hf": 0.05, "Eu": 0.38, "Lu": 0.12}, "threshold_shift_V": -1.833, "largest_force_left_eV_per_angstrom": 0.658, "dopants": {"Eu": {"effective_coordination_number": 5.94, "oxygen_bond_angstrom": 2.329, "share_of_its_oxygens_on_Si": 0.47, "share_of_its_oxygens_on_Hf": 0.56}, "Lu": {"effective_coordination_number": 4.8, "oxygen_bond_angstrom": 2.141, "share_of_its_oxygens_on_Si": 0.43, "share_of_its_oxygens_on_Hf": 0.54}}, "Si_O_Si_bridges": 40, "oxygens_on_one_Si": 16, "O_O_bonds": 0}, "structure_from_the_learned_potentials": {"cell_angstrom": [10.5, 10.5, 30.0], "elements": "O O O O O O Si O O O O Si O Si O O O O O O Si Si O O O Si O O Si Si O O Si O O O Si Si O O O Si O Si O Si O O O O O Si Si Si O O Si Si O Si O Si O Si O O O Si O O O Si O O O Hf O O O Hf Hf Hf O O O Hf Hf O O O O O O O O O O O Hf O O Hf O Hf O Hf O O Hf Hf O O Hf O O Hf Hf Hf O O O O O Hf Hf Hf O O O O O O Hf O O O Hf Hf O O Hf Hf O O O O Eu O Lu Eu O Eu Eu Eu O Lu O Lu O Lu O Eu O Lu O O Lu O O O O O O O", "tags": "100011010110110101000100011010111101001101001011100110001101101100100010121122221211212212122221111112212112212121122112222121111212211211122212111111111111111111111111111111", "positions_angstrom": [[0.054, 7.453, 10.392], [0.661, 9.747, 8.014], [6.392, 0.08, 5.749], [7.056, 6.276, 7.639], [9.132, 1.278, 11.566], [6.68, 4.48, 9.68], [3.548, 4.322, 8.261], [0.472, 1.146, 13.195], [1.014, 5.761, 5.391], [0.017, 9.106, 12.288], [4.138, 9.192, 12.49], [2.032, 4.522, 5.69], [4.052, 6.855, 11.564], [6.995, 9.342, 9.768], [0.21, 8.219, 5.896], [8.572, 2.113, 9.281], [8.786, 9.761, 6.739], [3.625, 5.33, 9.508], [6.623, 9.384, 8.164], [3.448, 2.837, 8.908], [7.683, 5.137, 8.57], [7.58, 0.254, 15.529], [4.848, 4.446, 7.292], [6.923, 8.059, 5.814], [3.56, 4.6, 5.038], [10.282, 6.206, 9.394], [7.037, 2.602, 11.467], [0.083, 6.417, 7.803], [1.697, 9.943, 9.289], [8.781, 2.547, 7.763], [6.036, 8.395, 10.677], [2.442, 4.909, 11.905], [7.381, 4.809, 16.124], [8.592, 4.495, 15.052], [0.452, 0.403, 5.636], [0.822, 2.772, 11.251], [10.4, 6.648, 6.192], [6.131, 1.59, 6.317], [0.562, 5.012, 10.171], [8.505, 7.46, 12.112], [1.228, 3.154, 5.241], [0.924, 4.33, 11.616], [7.602, 1.926, 6.876], [0.953, 1.858, 6.202], [2.257, 8.663, 10.014], [5.069, 4.354, 5.685], [8.714, 5.898, 9.544], [6.793, 0.376, 10.289], [7.52, 4.774, 12.445], [2.431, 1.623, 6.812], [10.278, 2.245, 7.256], [0.321, 1.259, 11.612], [7.863, 1.514, 10.578], [3.51, 1.493, 8.004], [5.62, 2.829, 5.365], [5.017, 1.381, 7.47], [5.175, 8.038, 12.031], [6.582, 4.173, 11.286], [8.871, 6.285, 5.706], [3.803, 5.321, 11.105], [0.911, 0.385, 10.401], [7.275, 6.494, 6.047], [5.93, 7.412, 13.304], [9.484, 8.354, 11.276], [2.263, 4.556, 7.302], [8.531, 4.134, 7.632], [8.578, 9.099, 10.105], [10.399, 9.663, 6.569], [6.222, 5.468, 5.292], [3.064, 0.186, 8.813], [9.21, 6.84, 19.062], [7.186, 9.444, 6.628], [9.634, 6.95, 14.985], [4.026, 10.222, 24.949], [3.697, 3.284, 16.313], [9.269, 8.044, 20.775], [9.262, 2.576, 22.948], [7.522, 7.782, 24.904], [7.528, 10.225, 24.952], [5.773, 3.823, 24.532], [5.893, 2.595, 20.858], [7.525, 1.165, 23.427], [5.843, 6.667, 19.212], [7.516, 1.424, 21.385], [4.024, 2.529, 24.899], [0.428, 0.238, 19.669], [4.028, 6.41, 23.426], [9.275, 0.046, 23.138], [7.654, 4.113, 17.572], [4.022, 4.973, 24.957], [0.5, 9.129, 21.136], [2.268, 2.569, 22.947], [0.528, 4.969, 24.962], [9.27, 7.823, 22.946], [5.777, 0.046, 23.135], [7.248, 6.437, 16.203], [8.938, 1.411, 19.313], [4.094, 9.099, 21.07], [3.881, 5.512, 19.283], [7.564, 6.694, 21.283], [2.232, 7.131, 19.038], [5.778, 9.074, 24.524], [5.771, 2.573, 22.944], [5.806, 7.981, 20.803], [7.523, 4.974, 24.961], [9.131, 2.653, 20.893], [0.277, 6.08, 17.152], [0.518, 2.527, 24.902], [9.272, 3.824, 24.536], [7.567, 10.304, 18.954], [5.777, 5.294, 23.142], [0.667, 1.367, 18.022], [7.525, 6.413, 23.432], [7.482, 3.907, 20.91], [7.493, 9.169, 20.715], [2.279, 9.071, 24.525], [0.529, 6.407, 23.429], [9.322, 7.926, 16.781], [2.307, 0.484, 15.194], [2.284, 7.818, 22.94], [7.518, 2.531, 24.905], [4.032, 7.78, 24.897], [9.276, 5.297, 23.15], [2.277, 8.186, 20.824], [4.025, 1.16, 23.424], [0.264, 5.188, 15.23], [0.5, 6.552, 21.103], [7.652, 8.81, 17.562], [0.317, 1.478, 21.226], [0.534, 7.778, 24.896], [7.641, 1.016, 17.05], [2.277, 5.291, 23.139], [9.276, 9.076, 24.53], [9.756, 4.059, 19.44], [5.571, 9.315, 19.013], [0.526, 10.218, 24.955], [0.581, 5.64, 19.235], [4.158, 0.186, 19.612], [3.98, 6.517, 21.123], [2.273, 0.043, 23.136], [0.524, 1.159, 23.429], [2.274, 3.823, 24.532], [8.049, 1.506, 14.586], [5.778, 7.822, 22.94], [2.063, 8.53, 14.193], [5.17, 3.904, 19.353], [2.07, 8.114, 12.034], [6.07, 1.335, 19.25], [0.47, 9.893, 14.506], [8.781, 2.95, 13.335], [5.01, 4.389, 11.646], [9.411, 2.558, 17.478], [5.472, 2.515, 17.403], [5.724, 7.858, 17.271], [9.489, 9.438, 19.161], [7.61, 5.397, 19.482], [3.807, 1.176, 17.9], [3.948, 9.793, 14.618], [8.771, 9.601, 15.365], [4.078, 5.014, 15.456], [0.068, 4.575, 13.003], [2.178, 7.534, 16.595], [0.422, 3.344, 16.018], [7.823, 6.551, 13.722], [6.043, 4.129, 15.564], [4.018, 8.507, 16.228], [2.165, 1.902, 16.654], [2.196, 4.496, 19.236], [4.218, 1.431, 21.188], [4.114, 6.021, 17.279], [0.49, 8.901, 16.636], [2.134, 5.791, 15.078], [2.278, 9.913, 19.495], [6.04, 10.301, 15.308]]}, "structure_after_r2SCAN": {"cell_angstrom": [10.5, 10.5, 30.0], "elements": "O O O O O O Si O O O O Si O Si O O O O O O Si Si O O O Si O O Si Si O O Si O O O Si Si O O O Si O Si O Si O O O O O Si Si Si O O Si Si O Si O Si O Si O O O Si O O O Si O O O Hf O O O Hf Hf Hf O O O Hf Hf O O O O O O O O O O O Hf O O Hf O Hf O Hf O O Hf Hf O O Hf O O Hf Hf Hf O O O O O Hf Hf Hf O O O O O O Hf O O O Hf Hf O O Hf Hf O O O O Eu O Lu Eu O Eu Eu Eu O Lu O Lu O Lu O Eu O Lu O O Lu O O O O O O O", "tags": "100011010110110101000100011010111101001101001011100110001101101100100010121122221211212212122221111112212112212121122112222121111212211211122212111111111111111111111111111111", "positions_angstrom": [[-0.064, 7.485, 10.418], [0.661, 9.747, 8.014], [6.392, 0.08, 5.749], [7.056, 6.276, 7.639], [8.999, 1.012, 11.446], [6.65, 4.438, 9.604], [3.548, 4.322, 8.261], [0.347, 1.386, 13.024], [1.014, 5.761, 5.391], [-0.039, 9.334, 12.115], [4.036, 9.104, 12.374], [2.032, 4.522, 5.69], [3.951, 6.687, 11.651], [6.879, 9.312, 9.767], [0.21, 8.219, 5.896], [8.459, 2.027, 9.238], [8.786, 9.761, 6.739], [3.705, 5.348, 9.478], [6.623, 9.384, 8.164], [3.448, 2.837, 8.908], [7.683, 5.137, 8.57], [7.521, 0.376, 15.114], [4.848, 4.446, 7.292], [6.923, 8.059, 5.814], [3.56, 4.6, 5.038], [10.276, 6.257, 9.38], [7.084, 2.603, 11.439], [0.083, 6.417, 7.803], [1.704, 9.937, 9.278], [8.781, 2.547, 7.763], [5.935, 8.284, 10.616], [2.518, 4.443, 11.715], [7.371, 4.91, 15.713], [8.66, 4.63, 14.75], [0.452, 0.403, 5.636], [0.277, 2.853, 11.03], [10.4, 6.648, 6.192], [6.131, 1.59, 6.317], [0.76, 5.143, 10.014], [8.326, 7.774, 12.049], [1.228, 3.154, 5.241], [0.911, 4.299, 11.388], [7.602, 1.926, 6.876], [0.953, 1.858, 6.202], [2.184, 8.664, 10.059], [5.069, 4.354, 5.685], [8.739, 5.833, 9.565], [6.588, 0.331, 10.32], [7.645, 4.893, 12.193], [2.431, 1.623, 6.812], [10.278, 2.245, 7.256], [0.15, 1.22, 11.442], [7.739, 1.417, 10.529], [3.51, 1.493, 8.004], [5.62, 2.829, 5.365], [5.017, 1.381, 7.47], [5.075, 7.944, 11.992], [6.63, 4.161, 11.213], [8.871, 6.285, 5.706], [3.826, 5.176, 11.071], [0.938, 0.514, 10.262], [7.275, 6.494, 6.047], [5.849, 7.336, 13.27], [9.393, 8.522, 11.189], [2.263, 4.556, 7.302], [8.531, 4.134, 7.632], [8.502, 9.168, 9.957], [10.399, 9.663, 6.569], [6.222, 5.468, 5.292], [3.064, 0.186, 8.813], [9.116, 6.838, 18.47], [7.186, 9.444, 6.628], [9.672, 7.094, 14.619], [3.906, 10.176, 24.32], [3.759, 3.306, 15.567], [9.166, 8.024, 20.207], [9.143, 2.529, 22.318], [7.403, 7.736, 24.274], [7.409, 10.178, 24.322], [5.654, 3.777, 23.902], [5.757, 2.585, 20.272], [7.405, 1.118, 22.797], [5.749, 6.631, 18.645], [7.401, 1.364, 20.75], [3.904, 2.483, 24.269], [0.316, 0.209, 19.016], [3.909, 6.363, 22.796], [9.156, -0.001, 22.508], [7.445, 4.077, 17.093], [3.903, 4.926, 24.328], [0.387, 9.11, 20.524], [2.149, 2.523, 22.317], [0.409, 4.923, 24.332], [9.151, 7.777, 22.317], [5.658, -0.0, 22.505], [7.417, 6.526, 15.953], [8.84, 1.395, 18.709], [3.96, 9.082, 20.512], [3.794, 5.527, 18.673], [7.459, 6.645, 20.684], [2.176, 7.087, 18.531], [5.658, 9.028, 23.894], [5.652, 2.526, 22.314], [5.67, 7.959, 20.23], [7.404, 4.928, 24.332], [9.024, 2.61, 20.283], [0.32, 6.156, 16.717], [0.399, 2.481, 24.273], [9.153, 3.778, 23.907], [7.428, 10.329, 18.531], [5.657, 5.247, 22.512], [0.494, 1.278, 17.33], [7.406, 6.366, 22.802], [7.371, 3.841, 20.295], [7.385, 9.102, 20.198], [2.16, 9.025, 23.895], [0.41, 6.36, 22.8], [9.244, 7.97, 16.494], [2.169, 0.764, 14.822], [2.165, 7.772, 22.31], [7.398, 2.484, 24.275], [3.913, 7.734, 24.268], [9.157, 5.251, 22.52], [2.162, 8.192, 20.256], [3.906, 1.114, 22.795], [0.287, 5.368, 14.847], [0.385, 6.521, 20.53], [7.542, 8.882, 17.095], [0.202, 1.428, 20.585], [0.414, 7.731, 24.267], [7.38, 0.97, 16.671], [2.157, 5.245, 22.51], [9.157, 9.029, 23.9], [9.672, 4.072, 18.905], [5.456, 9.31, 18.534], [0.407, 10.172, 24.326], [0.516, 5.591, 18.701], [4.02, 0.178, 19.048], [3.897, 6.479, 20.532], [2.154, -0.003, 22.506], [0.405, 1.113, 22.799], [2.155, 3.776, 23.902], [8.352, 1.734, 14.598], [5.658, 7.775, 22.31], [1.958, 8.824, 14.044], [5.026, 3.903, 18.806], [1.902, 7.917, 12.075], [5.904, 1.305, 18.738], [0.357, 10.113, 14.341], [9.054, 3.047, 13.082], [5.071, 4.322, 11.631], [9.263, 2.555, 16.809], [5.434, 2.482, 16.832], [5.633, 7.895, 16.738], [9.349, 9.413, 18.616], [7.53, 5.382, 18.968], [3.649, 1.296, 17.426], [3.837, 10.145, 14.299], [8.618, 9.667, 14.931], [4.037, 5.113, 14.829], [0.119, 4.811, 12.708], [2.138, 7.742, 16.134], [0.419, 3.475, 15.47], [7.829, 6.593, 13.532], [6.072, 4.524, 14.884], [3.963, 8.895, 15.892], [2.09, 2.188, 16.244], [2.126, 4.459, 18.562], [4.08, 1.408, 20.611], [4.007, 6.091, 16.668], [0.352, 9.058, 16.332], [2.125, 6.015, 14.448], [2.162, 9.867, 18.877], [5.981, 10.729, 14.62]]}, "run_times": ["melt and quench of 2 cells with the learned potential PET-MAD, 64 runs (174 atoms): 2,977 to 5,186 s each on 4 vCPUs (AMD EPYC, Intel Xeon).", "r²SCAN relaxation in VASP, 128 runs (174 atoms): 2,202 to 7,858 s each on 16 vCPUs (AMD EPYC, Intel Xeon).", "HSE06 single point in VASP, 4 runs (174 atoms): 1,638 to 2,605 s each on 16 vCPUs (AMD EPYC, Intel Xeon)."]}